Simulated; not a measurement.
{"formula": "LaPSe4", "space_group": "P2_1/m", "property": "infrared spectrum", "method": {"name": "r²SCAN+rVV10, from the harmonic vibrations at Γ and the Born charges, with the response to a field in r²SCAN", "program": "dft", "known_error": "In our tests of r²SCAN on 200 measured infrared and Raman lines of 41 crystals, half of the frequencies were within 1.6% and nine in ten within 7%, soft ones worst, but no intensity was compared with a measurement."}, "notes": ["By symmetry, the optical modes are 11Ag + 7Bg, seen in Raman spectra alone; and 6Au + 9Bu, seen in infrared spectra alone.", "Only a few kinds of bond are examined in naming a mode's motion, so it may also stretch others.", "The lines are at their harmonic, transverse frequencies, and a negative one is imaginary. Stability away from Γ wasn't calculated. Intensities are areas, averaged over directions and for a mole of the formula as it's written. A relative one has the largest as 100, and is null where symmetry forbids the line. Brackets give the direction of the field that is absorbed. Only the main shares of the kinetic energy are given.", "The remaining notes are on the crystal's structure and ground state.", "The gap in r²SCAN+rVV10 is typically 20 to 30% too narrow, by our tests."], "caution": "Some of these results are doubtful; see the notes after them.", "values": {"infrared_active_lines": 15, "strongest_line_cm-1": null, "as_calculated_for_the_unstable_structure": {"strongest_line_cm-1": 465, "its_intensity_km_per_mol": 349, "total_intensity_km_per_mol": 1187, "highest_polar_longitudinal_frequency_cm-1": 483, "lines": [{"frequency_cm-1": -32, "symmetry": "Au (∥ b)", "relative_intensity": 13, "raman_active": false, "kinetic_energy": "Se 71%, La 28%", "motion": "turns PSe₄ groups"}, {"frequency_cm-1": 49, "symmetry": "Bg", "relative_intensity": null, "raman_active": true, "kinetic_energy": "La 52%, Se 48%", "motion": "stretches La–Se"}, {"frequency_cm-1": 52, "symmetry": "Au (∥ b)", "relative_intensity": 1, "raman_active": false, "kinetic_energy": "Se 100%", "motion": "turns PSe₄ groups"}, {"frequency_cm-1": 57, "symmetry": "Ag", "relative_intensity": null, "raman_active": true, "kinetic_energy": "Se 52%, La 45%"}, {"frequency_cm-1": 64, "symmetry": "Ag", "relative_intensity": null, "raman_active": true, "kinetic_energy": "Se 55%, La 41%"}, {"frequency_cm-1": 64, "symmetry": "Bg", "relative_intensity": null, "raman_active": true, "kinetic_energy": "Se 90%", "motion": "shifts PSe₄ groups"}, {"frequency_cm-1": 87, "symmetry": "Ag", "relative_intensity": null, "raman_active": true, "kinetic_energy": "Se 80%, P 15%", "motion": "shifts PSe₄ groups"}, {"frequency_cm-1": 89, "symmetry": "Bg", "relative_intensity": null, "raman_active": true, "kinetic_energy": "Se 78%, La 21%"}, {"frequency_cm-1": 94, "symmetry": "Bg", "relative_intensity": null, "raman_active": true, "kinetic_energy": "Se 96%", "motion": "turns PSe₄ groups"}, {"frequency_cm-1": 105, "symmetry": "Bu (⊥ b)", "relative_intensity": 5, "raman_active": false, "kinetic_energy": "Se 81%, La 17%", "motion": "turns PSe₄ groups"}, {"frequency_cm-1": 113, "symmetry": "Au (∥ b)", "relative_intensity": 9, "raman_active": false, "kinetic_energy": "Se 96%", "motion": "bends PSe₄ groups"}, {"frequency_cm-1": 115, "symmetry": "Bu (⊥ b)", "relative_intensity": 6, "raman_active": false, "kinetic_energy": "Se 63%, La 27%"}, {"frequency_cm-1": 120, "symmetry": "Au (∥ b)", "relative_intensity": 17, "raman_active": false, "kinetic_energy": "Se 58%, La 39%", "motion": "stretches La–Se"}, {"frequency_cm-1": 122, "symmetry": "Ag", "relative_intensity": null, "raman_active": true, "kinetic_energy": "La 55%, Se 41%", "motion": "stretches La–Se"}, {"frequency_cm-1": 122, "symmetry": "Bu (⊥ b)", "relative_intensity": 41, "raman_active": false, "kinetic_energy": "La 60%, Se 36%", "motion": "stretches La–Se"}, {"frequency_cm-1": 126, "symmetry": "Ag", "relative_intensity": null, "raman_active": true, "kinetic_energy": "Se 86%", "motion": "turns PSe₄ groups"}, {"frequency_cm-1": 136, "symmetry": "Bg", "relative_intensity": null, "raman_active": true, "kinetic_energy": "Se 76%, La 24%", "motion": "stretches La–Se"}, {"frequency_cm-1": 136, "symmetry": "Au (∥ b)", "relative_intensity": 2, "raman_active": false, "kinetic_energy": "Se 92%", "motion": "bends PSe₄ groups"}, {"frequency_cm-1": 138, "symmetry": "Bg", "relative_intensity": null, "raman_active": true, "kinetic_energy": "Se 93%", "motion": "bends PSe₄ groups"}, {"frequency_cm-1": 156, "symmetry": "Bu (⊥ b)", "relative_intensity": 5, "raman_active": false, "kinetic_energy": "Se 99%", "motion": "bends PSe₄ groups"}, {"frequency_cm-1": 159, "symmetry": "Ag", "relative_intensity": null, "raman_active": true, "kinetic_energy": "Se 85%", "motion": "bends PSe₄ groups"}, {"frequency_cm-1": 169, "symmetry": "Ag", "relative_intensity": null, "raman_active": true, "kinetic_energy": "Se 75%, La 25%", "motion": "bends PSe₄ groups"}, {"frequency_cm-1": 174, "symmetry": "Ag", "relative_intensity": null, "raman_active": true, "kinetic_energy": "Se 92%", "motion": "bends PSe₄ groups"}, {"frequency_cm-1": 176, "symmetry": "Bu (⊥ b)", "relative_intensity": 24, "raman_active": false, "kinetic_energy": "Se 83%", "motion": "bends PSe₄ groups"}, {"frequency_cm-1": 189, "symmetry": "Bu (⊥ b)", "relative_intensity": 15, "raman_active": false, "kinetic_energy": "Se 74%, La 25%", "motion": "bends PSe₄ groups"}, {"frequency_cm-1": 232, "symmetry": "Ag", "relative_intensity": null, "raman_active": true, "kinetic_energy": "Se 99%", "motion": "stretches P–Se symmetrically"}, {"frequency_cm-1": 233, "symmetry": "Bu (⊥ b)", "relative_intensity": 0, "raman_active": false, "kinetic_energy": "Se 100%", "motion": "stretches P–Se symmetrically"}, {"frequency_cm-1": 414, "symmetry": "Au (∥ b)", "relative_intensity": 67, "raman_active": false, "kinetic_energy": "P 82%, Se 18%", "motion": "stretches P–Se antisymmetrically"}, {"frequency_cm-1": 417, "symmetry": "Bg", "relative_intensity": null, "raman_active": true, "kinetic_energy": "P 81%, Se 19%", "motion": "stretches P–Se antisymmetrically"}, {"frequency_cm-1": 419, "symmetry": "Ag", "relative_intensity": null, "raman_active": true, "kinetic_energy": "P 82%, Se 18%", "motion": "stretches P–Se antisymmetrically"}, {"frequency_cm-1": 425, "symmetry": "Bu (⊥ b)", "relative_intensity": 32, "raman_active": false, "kinetic_energy": "P 82%, Se 18%", "motion": "stretches P–Se antisymmetrically"}, {"frequency_cm-1": 465, "symmetry": "Bu (⊥ b)", "relative_intensity": 100, "raman_active": false, "kinetic_energy": "P 83%, Se 17%", "motion": "stretches P–Se antisymmetrically"}, {"frequency_cm-1": 473, "symmetry": "Ag", "relative_intensity": null, "raman_active": true, "kinetic_energy": "P 83%, Se 17%", "motion": "stretches P–Se antisymmetrically"}]}}, "structure": {"cell": {"a": 6.877, "b": 6.819, "c": 7.355, "beta": 93.87}, "sites": [["La", "2e", 0.2149, 0.25, 0.435], ["P", "2e", 0.705, 0.25, 0.2842], ["Se", "2e", 0.4435, 0.25, 0.1047], ["Se", "2e", 0.6469, 0.25, 0.5808], ["Se", "4f", 0.1039, 0.0037, 0.7639]], "relaxed_in": "r²SCAN+rVV10", "starting_structure": "a calculated one from the Open Quantum Materials Database"}, "ground_state": {"method": "r²SCAN+rVV10", "program": "dft", "energy_above_hull_meV_per_atom": 37, "magnetic_order": "none"}, "notes_on_the_results": {"notes": ["No line or strength counts as a value, since the structure is unstable.", "The Born charges, as means over directions and each element's atoms, are 3.62 for La, 2.23 for P and −1.46 for Se. A line's dipole needn't follow from the mean Born charges, since their principal values run from 2.43 to 4.70 for La, from 1.32 to 3.16 for P and from −2.27 to −0.41 for Se.", "An imaginary frequency means that in r²SCAN+rVV10 the crystal would distort along that vibration. Moving the atoms along the vibration at 32i cm⁻¹ would lower the space group to P2_1.", "The remaining notes are on the crystal's structure and ground state.", "The crystal's relaxation began in space group P-1 with 12 atoms in the primitive cell, and ended within 0.03 Å of the higher symmetry of space group P2_1/m.", "The crystal lies 37 meV per atom above another structure of this formula, one built by analogy with a form of LaPS₄, in space group I4_1/acd."]}, "run_times": {"this_property": ["r²SCAN+rVV10 finite-difference Γ-point phonons with their ground state (12 atoms, 48 k-points): 11 s on one H100 GPU.", "r²SCAN DFPT permittivity and Born charges with their ground state (12 atoms, 48 k-points, further k-points of its own for the field's response): 7.1 min on 4 vCPUs (Intel Xeon 6975P-C).", "Together these used 28 vCPU-minutes and 11 s of an H100."]}}